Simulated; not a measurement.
{"formula": "Sc5Mg3", "space_group": "P4/mmm", "property": "a calculation that gave no result", "of": {"calculation": "magnetocrystalline anisotropy", "settings": {"functional": "r2SCAN", "self-consistent": false}}, "method": {"name": "magnetocrystalline anisotropy, for the crystal as relaxed in r²SCAN", "program": "dft"}, "notes": ["The remaining notes are on the crystal's structure and ground state.", "r²SCAN can give a metal moments that are too large, or that the real one lacks, and can choose the wrong order."], "caution": "The crystal's structure or ground state is in some doubt; see the notes after the results.", "structure": {"cell": {"a": 3.296, "c": 17.644}, "sites": [["Sc", "1a", 0, 0, 0], ["Sc", "2g", 0, 0, 0.2494], ["Sc", "2h", 0.5, 0.5, 0.3744], ["Mg", "1b", 0, 0, 0.5], ["Mg", "2h", 0.5, 0.5, 0.1231]], "relaxed_in": "r²SCAN", "starting_structure": "a calculated one from the Alexandria database"}, "ground_state": {"method": "r²SCAN", "program": "dft", "energy_above_hull_meV_per_atom": 5, "magnetic_order": "antiferromagnetic", "kind_of_order_is_decided_in_this_method": false}, "notes_on_the_results": {"notes": ["The anisotropy is not settled, since the spins' response to spin–orbit coupling could not be solved.", "The remaining notes are on the crystal's structure and ground state.", "The magnetic order is undecided, since the lowest states are too close to rank with confidence."]}, "run_times": {"this_calculation": ["r²SCAN single point with force-theorem magnetic anisotropy, stopped by an error (16 atoms, 162 k-points, spin-polarised): 81 s on 16 vCPUs (AMD EPYC)."]}}